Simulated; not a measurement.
{"formula": "KPbMnBr5", "space_group": "C2/c", "property": "magnetic ground state among collinear orders", "method": {"name": "r²SCAN+U+rVV10 (U = 1.7 eV on Mn)", "program": "dft", "known_error": "On oxides and halides with a U in our tests, it told rightly whether a magnet has a net moment or is an antiferromagnet in 158 of 184, missed measured ordered moments by 0.3 μB on average, and gave an order to 10 of 11 that really have none. Its competing phases and elements may have used any of our builds. Put on one zero, their energies agreed within 0.13 meV per atom in nine of ten, but about one magnetic run in fifty ended in another state."}, "notes": ["The moments are spins alone, and a site's is that within a sphere whose radius is about 0.4 of its atom's shortest bond.", "The values with spin–orbit coupling rest on a further run, with no atom moved and the spins started along c. All the others leave it out.", "In our tests on five chlorides and bromides, the gap in r²SCAN with a U was up to 1.5 eV too narrow.", "With spin–orbit coupling a gap in r²SCAN+U+rVV10 is usually too narrow, so it needn't be nearer the real one than the gap without."], "caution": "Some of these results are doubtful; see the notes after them.", "structure": {"cell": {"a": 9.426, "b": 12.776, "c": 10.286, "beta": 112.99}, "sites": [["K", "4e", 0, 0.3592, 0.25], ["Pb", "4a", 0, 0, 0], ["Mn", "4e", 0, 0.6831, 0.25], ["Br", "4e", 0, 0.1083, 0.25], ["Br", "8f", 0.1382, 0.2083, 0.6337], ["Br", "8f", 0.1693, 0.4333, 0.9499]], "relaxed_in": "r²SCAN+U+rVV10 (U = 1.7 eV on Mn)", "starting_structure": "a calculated one from the Alexandria database"}, "values": {"magnetic_order": "antiferromagnetic", "kind_of_order_is_decided_in_this_method": true, "net_moment_μB_per_formula_unit": 0.0, "site_moments_μB": {"Mn": [4.43, -4.43]}, "with_spin_orbit": {"sizes_of_spin_moments_μB": {"Mn": 4.42}}, "without_it_on_the_same_k_points": {"sizes_of_spin_moments_μB": {"Mn": 4.43}}, "list_of_orders": [{"order": "spins opposed in half of the Mn–Mn pairs at 5.71 Å and none at 6.95 Å", "energy_meV_per_magnetic_atom": -1.0}, {"order": "spins opposed in none of the Mn–Mn pairs at 5.71 Å and all at 6.95 Å", "energy_meV_per_magnetic_atom": -1.0}, {"order": "the ground state's order (spins opposed in all of the Mn–Mn pairs at 5.71 Å and all at 6.95 Å)", "energy_meV_per_magnetic_atom": -1.0}, {"order": "spins opposed in half of the Mn–Mn pairs at 5.71 Å and half at 6.95 Å", "energy_meV_per_magnetic_atom": -0.7}, {"order": "parallel spins", "energy_meV_per_magnetic_atom": 0}]}, "ground_state": {"method": "r²SCAN+U+rVV10", "program": "dft", "energy_above_hull_meV_per_atom": 74}, "notes_on_the_results": {"notes": ["By their coarse meshes of k-points, the list's energies can be several meV off.", "Spins are opposed in all of the Mn–Mn pairs at 5.71 Å and in all at 6.95 Å. The spins form alternating (001) layers, 4.7 Å apart.", "This is the lowest state found from nine collinear starts. The list's distances and energies, per Mn, are from rougher runs with fewer k-points, on the structure relaxed from parallel spins. With the full k-points, and relaxed only where that promised a gain, this state lies 1.0 meV per Mn below parallel spins. Relaxing this order promised next to no gain, so its structure is the one to which the parallel start relaxed. The order that is lowest in the list has no final run to set against this one, so the pattern of the opposed spins is in doubt. The list leaves out further states, from −0.7 up."]}}